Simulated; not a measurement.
{"material": "amorphous SiO₂/largely crystalline HfO₂ with an oxide layer of 50% Rb and 50% Tb", "family": "dipole layers between amorphous silica and largely crystalline hafnia", "design": {"dopant": "Rb", "codopant": "Tb", "share": 50}, "added_cations_1e14_per_cm2": {"Rb": 3.63, "Tb": 3.63}, "method": "Learned potentials made this structure. NEP89 quenched the two films, and PET-MAD relaxed them, and then, with every mass set to 25 u, melted the middle of the stack at 5000 K, held it at 3200 K for 4.5 ps, cooled it to 1400 K in 9 ps and then to 100 K, and relaxed it. r²SCAN in our DFT code at 500 eV (PAW, Γ point, dipole correction) then relaxed it for up to 12 steps, towards 0.12 eV/Å. Atoms tagged 0 stayed where the potentials put them, and those tagged 2 moved as one body. The undoped stacks' and crystalline oxides' values were calculated beforehand in our DFT code, with the same PAW files. A threshold shift is the vacuum step of a blank, which is the same stack with a layer of HfO₂, less this stack's. The learned potential is poor for open 4f shells, so it melted Y in place of Tb, and only the DFT relaxation tells the two apart. There Tb is trivalent, with its 4f electrons held in the core, so their levels are left out of the gap.", "check_against_measurements": "This method missed its check: for six elements, differences between mean shifts were 0.32 V off, where 0.25 was allowed and predicting no change gives 0.44. That supports a large change's direction, and not its size. The other quantities are unchecked. No measured shift was compared for Rb. No measured shift was compared for Tb.", "limits": "There is no silicon channel, gate metal or fixed charge, and the layer was put at the interface by hand. The potentials have no explicit long-range electrostatics. PET-MAD's energies favour large dipoles more than r²SCAN's do, so it probably exaggerates differences between layers. The slab's free faces can set its gap. The melt's height is fixed by an assumed volume for each oxide, which the added thickness mostly repeats.", "note": "This is one small glass. Its step scatters from glass to glass by 0.6 to 1.2 V, depending on the layer, so only the mean of many is a prediction. A state's shares are as our DFT code divides it among the atoms, and another division would give other shares.", "caution": "Some of these results are doubtful; see the notes after them.", "zero_of_the_shifts": "The blank only adds HfO₂ to HfO₂, which should shift nothing, yet its vacuum step lies 0.26 ± 0.05 V from that of the stack with no layer, for an unknown cause. So the zero of these shifts is unsure by about that much, and those from the blank were mostly more negative than the measured ones.", "threshold_shift_of_all_cells_V": {"mean": -1.155, "standard_error": 0.095, "cells": 125, "mean_from_the_stack_with_no_layer": -0.887}, "r2SCAN": {"vacuum_step_hafnia_less_silica_eV": -1.846, "slab_gap_eV": 3.027, "highest_filled_state_shares": {"O": 0.93, "Si": 0.05, "Hf": 0.0, "Rb": 0.01, "Tb": 0.0}, "lowest_empty_state_shares": {"O": 0.47, "Si": 0.0, "Hf": 0.53, "Rb": 0.0, "Tb": 0.0}, "threshold_shift_V": 0.224, "largest_force_left_eV_per_angstrom": 0.09, "dopants": {"Rb": {"effective_coordination_number": 5.72, "oxygen_bond_angstrom": 2.963, "share_of_its_oxygens_on_Si": 0.57, "share_of_its_oxygens_on_Hf": 0.48}, "Tb": {"effective_coordination_number": 5.51, "oxygen_bond_angstrom": 2.268, "share_of_its_oxygens_on_Si": 0.22, "share_of_its_oxygens_on_Hf": 0.78}}, "Si_O_Si_bridges": 45, "oxygens_on_one_Si": 6, "O_O_bonds": 0}, "structure_from_the_learned_potentials": {"cell_angstrom": [10.5, 10.5, 29.0], "elements": "O Si O Si O O O Si Si Si Si O O O O O O O Si O O O O O O O O Si Si O O O Si Si Si Si O O O O O Si O Si Si O O Si O O O Si Si Si O O Si O O O O O O O O O O Si Si O O Si O O O O Hf O Hf O Hf O O O O O O O Hf O O O O Hf O Hf Hf Hf Hf Hf O O O O O O O O Hf Hf O O O O O O O O Hf Hf O O Hf O Hf O O Hf O Hf O Hf O O Hf O Hf O Hf Hf O Hf O O O Rb O O O O Rb Tb O O Tb Rb O Tb Rb Tb", "tags": "1110001101110111100011001101110100101100111100011110000000010000010000011221121111111212211212212211222212111121112221121222222221121121221211221111111111111111", "positions_angstrom": [[8.246, 4.224, 11.869], [1.708, 9.16, 13.413], [6.477, 2.367, 9.782], [8.991, 2.382, 6.228], [5.299, 9.043, 7.128], [9.316, 6.219, 5.142], [1.945, 0.274, 13.135], [8.892, 0.586, 11.314], [4.609, 7.704, 7.711], [1.893, 4.185, 11.385], [5.356, 1.847, 10.897], [1.998, 0.426, 10.452], [9.418, 9.768, 7.49], [10.356, 0.94, 11.82], [6.893, 5.692, 9.523], [2.909, 5.013, 12.218], [4.314, 5.223, 9.431], [3.86, 3.095, 8.016], [1.38, 1.75, 6.588], [6.755, 5.609, 5.135], [1.821, 2.638, 11.969], [4.866, 7.693, 9.297], [10.026, 8.776, 5.142], [5.055, 3.831, 5.876], [5.809, 2.901, 12.119], [8.707, 0.957, 9.764], [8.08, 2.36, 7.582], [5.438, 6.278, 10.002], [9.412, 5.228, 11.306], [9.219, 6.828, 11.707], [10.437, 7.407, 7.34], [7.958, 1.487, 12.264], [5.292, 5.45, 5.809], [2.692, 6.386, 6.16], [2.879, 1.178, 9.306], [8.342, 5.941, 8.768], [5.517, 6.793, 11.516], [9.472, 5.272, 9.676], [0.071, 2.704, 6.501], [8.96, 0.892, 5.524], [2.011, 4.146, 9.712], [1.45, 1.1, 11.822], [0.348, 4.714, 11.783], [9.826, 8.308, 11.366], [9.948, 10.167, 5.992], [8.339, 5.241, 7.328], [8.464, 3.611, 5.31], [7.498, 1.542, 8.849], [8.677, 9.477, 11.628], [0.553, 8.59, 12.372], [1.037, 8.976, 14.898], [4.161, 2.634, 6.494], [5.199, 0.071, 7.643], [8.218, 5.172, 5.708], [0.951, 0.298, 5.989], [2.693, 2.35, 5.822], [10.4, 7.28, 5.709], [2.547, 5.174, 7.253], [3.906, 0.121, 8.621], [10.293, 8.521, 9.806], [8.208, 7.57, 8.609], [5.4, 6.366, 7.176], [3.919, 6.022, 5.125], [6.625, 0.3, 8.35], [1.715, 1.569, 8.151], [3.866, 2.119, 10.269], [4.995, 1.237, 6.516], [9.597, 8.398, 8.34], [3.162, 4.442, 8.58], [3.12, 7.67, 7.054], [1.366, 6.71, 5.308], [7.393, 2.992, 12.582], [8.876, 2.281, 17.634], [1.788, 9.717, 23.87], [1.79, 6.219, 23.875], [1.872, 4.468, 18.808], [3.61, 4.142, 19.681], [1.787, 2.716, 23.871], [1.577, 9.092, 16.86], [9.415, 5.104, 18.144], [4.812, 0.936, 19.568], [5.392, 2.798, 20.229], [10.435, 6.261, 20.287], [6.629, 5.382, 19.538], [3.397, 9.485, 16.287], [4.194, 4.469, 21.861], [6.964, 0.737, 19.188], [9.443, 4.475, 21.86], [2.939, 7.968, 23.446], [5.598, 9.474, 20.257], [1.938, 8.068, 18.665], [9.447, 7.967, 21.862], [7.202, 8.333, 16.835], [2.936, 0.967, 23.443], [6.714, 0.97, 22.058], [3.754, 8.152, 19.7], [0.353, 9.717, 22.341], [5.604, 6.219, 22.345], [5.13, 8.593, 15.916], [10.301, 8.06, 19.401], [9.44, 0.974, 21.858], [1.468, 4.469, 22.056], [9.48, 9.721, 23.809], [9.478, 2.721, 23.811], [7.18, 5.03, 16.843], [9.481, 6.219, 23.817], [5.074, 1.399, 17.719], [10.25, 7.918, 17.339], [1.625, 0.744, 19.537], [8.495, 5.186, 20.011], [6.718, 4.47, 22.055], [9.238, 5.989, 15.313], [8.176, 3.209, 19.913], [8.262, 7.367, 19.161], [4.19, 0.968, 21.861], [7.041, 6.218, 23.874], [4.231, 9.72, 23.819], [4.626, 6.773, 15.843], [0.285, 3.641, 18.108], [8.185, 0.969, 23.443], [5.112, 8.247, 18.198], [4.231, 6.216, 23.814], [8.19, 7.968, 23.445], [1.473, 7.968, 22.055], [2.936, 4.466, 23.445], [7.037, 2.721, 23.872], [6.721, 7.967, 22.057], [5.6, 2.72, 22.345], [7.039, 9.717, 23.872], [8.855, 1.34, 19.438], [3.004, 2.159, 19.624], [5.601, 9.718, 22.346], [8.977, 9.794, 18.972], [0.239, 2.271, 19.817], [0.351, 2.719, 22.342], [4.553, 4.085, 17.957], [8.188, 4.469, 23.444], [1.465, 0.968, 22.054], [8.601, 6.734, 16.947], [0.353, 6.22, 22.345], [4.023, 6.182, 19.701], [7.101, 9.071, 18.833], [4.196, 7.974, 21.864], [4.227, 2.718, 23.813], [5.843, 9.063, 14.172], [1.437, 5.937, 14.318], [5.416, 0.314, 11.362], [0.53, 9.734, 20.319], [7.5, 3.197, 14.163], [0.457, 3.551, 16.204], [8.577, 9.859, 14.59], [5.381, 6.02, 17.758], [3.092, 8.422, 13.172], [3.238, 10.11, 19.665], [8.797, 3.904, 15.692], [5.115, 5.188, 13.633], [1.169, 0.359, 17.644], [4.988, 8.835, 12.205], [3.149, 1.948, 15.758], [6.537, 3.092, 18.282]]}, "structure_after_r2SCAN": {"cell_angstrom": [10.5, 10.5, 29.0], "elements": "O Si O Si O O O Si Si Si Si O O O O O O O Si O O O O O O O O Si Si O O O Si Si Si Si O O O O O Si O Si Si O O Si O O O Si Si Si O O Si O O O O O O O O O O Si Si O O Si O O O O Hf O Hf O Hf O O O O O O O Hf O O O O Hf O Hf Hf Hf Hf Hf O O O O O O O O Hf Hf O O O O O O O O Hf Hf O O Hf O Hf O O Hf O Hf O Hf O O Hf O Hf O Hf Hf O Hf O O O Rb O O O O Rb Tb O O Tb Rb O Tb Rb Tb", "tags": "1110001101110111100011001101110100101100111100011110000000010000010000011221121111111212211212212211222212111121112221121222222221121121221211221111111111111111", "positions_angstrom": [[8.28, 4.251, 11.882], [1.73, 9.212, 13.327], [6.469, 2.417, 9.72], [8.991, 2.382, 6.228], [5.299, 9.043, 7.128], [9.316, 6.219, 5.142], [1.932, 0.334, 13.101], [8.895, 0.603, 11.275], [4.609, 7.704, 7.711], [1.904, 4.228, 11.374], [5.365, 1.894, 10.842], [1.999, 0.444, 10.439], [9.418, 9.768, 7.49], [10.347, 0.985, 11.792], [6.897, 5.676, 9.512], [2.958, 5.014, 12.2], [4.319, 5.219, 9.417], [3.86, 3.095, 8.016], [1.38, 1.75, 6.588], [6.755, 5.609, 5.135], [1.799, 2.68, 11.941], [4.874, 7.687, 9.298], [10.026, 8.776, 5.142], [5.055, 3.831, 5.876], [5.824, 2.943, 12.062], [8.712, 0.972, 9.73], [8.08, 2.36, 7.582], [5.446, 6.26, 9.991], [9.434, 5.266, 11.303], [9.217, 6.861, 11.693], [10.437, 7.407, 7.34], [7.953, 1.509, 12.207], [5.292, 5.45, 5.809], [2.692, 6.386, 6.16], [2.884, 1.188, 9.293], [8.342, 5.941, 8.768], [5.543, 6.768, 11.502], [9.482, 5.285, 9.675], [0.071, 2.704, 6.501], [8.96, 0.892, 5.524], [2.005, 4.169, 9.705], [1.438, 1.147, 11.784], [0.377, 4.784, 11.786], [9.833, 8.331, 11.346], [9.948, 10.167, 5.992], [8.339, 5.241, 7.328], [8.464, 3.611, 5.31], [7.49, 1.549, 8.833], [8.69, 9.502, 11.61], [0.599, 8.625, 12.287], [1.036, 9.013, 14.789], [4.161, 2.634, 6.494], [5.199, 0.071, 7.643], [8.218, 5.172, 5.708], [0.951, 0.298, 5.989], [2.693, 2.35, 5.822], [10.4, 7.28, 5.709], [2.547, 5.174, 7.253], [3.906, 0.121, 8.621], [10.302, 8.532, 9.791], [8.208, 7.57, 8.609], [5.4, 6.366, 7.176], [3.919, 6.022, 5.125], [6.625, 0.3, 8.35], [1.715, 1.569, 8.151], [3.856, 2.142, 10.257], [4.995, 1.237, 6.516], [9.597, 8.398, 8.34], [3.162, 4.442, 8.58], [3.12, 7.67, 7.054], [1.366, 6.71, 5.308], [7.399, 3.008, 12.543], [8.903, 2.461, 17.378], [1.756, 9.903, 23.622], [1.757, 6.406, 23.626], [1.892, 4.74, 18.628], [3.646, 4.343, 19.424], [1.754, 2.903, 23.623], [1.586, 9.276, 16.708], [9.44, 5.254, 17.877], [4.822, 1.129, 19.287], [5.395, 2.986, 19.97], [10.406, 6.434, 20.047], [6.648, 5.496, 19.251], [3.383, 9.688, 16.102], [4.161, 4.656, 21.613], [6.969, 0.923, 18.897], [9.41, 4.661, 21.612], [2.906, 8.154, 23.198], [5.597, 9.664, 20.012], [1.942, 8.213, 18.474], [9.414, 8.153, 21.613], [7.208, 8.512, 16.607], [2.903, 1.154, 23.195], [6.681, 1.156, 21.809], [3.767, 8.335, 19.462], [0.32, 9.904, 22.093], [5.571, 6.405, 22.097], [5.122, 8.812, 15.701], [10.284, 8.244, 19.187], [9.407, 1.16, 21.61], [1.436, 4.656, 21.808], [9.447, 9.908, 23.561], [9.445, 2.908, 23.562], [7.214, 5.204, 16.577], [9.448, 6.405, 23.568], [5.053, 1.594, 17.449], [10.252, 8.093, 17.146], [1.643, 0.943, 19.335], [8.502, 5.341, 19.744], [6.685, 4.657, 21.807], [9.307, 6.155, 15.094], [8.179, 3.364, 19.66], [8.239, 7.525, 18.911], [4.157, 1.155, 21.612], [7.008, 6.405, 23.626], [4.198, 9.906, 23.57], [4.636, 6.995, 15.582], [0.362, 3.837, 17.916], [8.152, 1.156, 23.194], [5.107, 8.443, 17.953], [4.198, 6.403, 23.566], [8.157, 8.154, 23.197], [1.44, 8.155, 21.807], [2.903, 4.653, 23.197], [7.004, 2.907, 23.624], [6.688, 8.154, 21.808], [5.567, 2.906, 22.096], [7.006, 9.904, 23.623], [8.871, 1.514, 19.161], [3.002, 2.372, 19.356], [5.568, 9.904, 22.098], [8.967, 9.956, 18.762], [0.24, 2.472, 19.612], [0.318, 2.906, 22.094], [4.544, 4.285, 17.685], [8.155, 4.656, 23.196], [1.432, 1.155, 21.806], [8.63, 6.908, 16.692], [0.32, 6.406, 22.097], [4.102, 6.38, 19.491], [7.1, 9.237, 18.595], [4.163, 8.161, 21.616], [4.194, 2.905, 23.565], [5.902, 9.265, 13.991], [1.604, 6.048, 14.305], [5.466, 0.36, 11.263], [0.531, 9.92, 20.082], [7.505, 3.158, 14.131], [0.575, 3.697, 16.032], [8.53, 10.249, 14.548], [5.422, 6.213, 17.488], [3.128, 8.502, 13.083], [3.247, 10.298, 19.362], [8.889, 4.051, 15.506], [5.186, 5.202, 13.603], [1.135, 0.553, 17.459], [5.026, 8.864, 12.059], [3.103, 2.086, 15.452], [6.558, 3.27, 17.989]]}, "notes_on_the_results": {"known_limit": "Where our DFT code holds a lanthanide's 4f shell in the core, it uses pslibrary's PAW files with an added f projector. That projector was set by agreement with VASP, so a repeat in VASP isn't wholly independent. "}, "run_times": ["melt and quench of 2 cells with the learned potential PET-MAD, 64 runs (160 atoms): 2,003 to 4,885 s each on 4 vCPUs (AMD EPYC, Intel Xeon).", "r²SCAN relaxation in our DFT code, 125 runs (160 atoms): 117 to 984 s each on 16 vCPUs (AMD EPYC, Intel Xeon).", "HSE06 single point in our DFT code, 4 runs (160 atoms): 508 to 634 s each on 16 vCPUs (AMD EPYC)."]}